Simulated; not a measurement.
{"formula": "TeSe2", "space_group": "C2", "property": "spontaneous polarisation and its reversal", "method": {"name": "r²SCAN+rVV10, by the Berry phase along a path from a relaxed non-polar structure, at 0 K", "program": "The DFT code, with our own scripts for that structure, the path, the branch and the barrier", "known_error": "In our tests on 22 ferroelectric phases, the polarisation at 0 K was typically 28% from the one measured at finite temperature and usually too high, by half or more in all five with barriers under 5 meV per atom. At worst it was 6.6 times the measured one in SrBi₂Ta₂O₉ and 3.5 times in Sn₂P₂S₆, or 1.9 and 2.3 times other published values, which we took up only after seeing those misses. No measurement tests the barrier or the field."}, "notes": ["The polarisation by this route is the change from the reference, a non-polar structure halfway to the reversed crystal, on the one branch that the Berry phase follows over 5 points of a path from there to the crystal, which are interpolated and not relaxed. It is the charge that this route carries, and one that moves other atoms, or turns whole molecules, can give another size or the opposite sign.", "The reference was relaxed with its symmetry held, and is given with its own axes, origin and order of sites.", "The shifts of the crystal's sites run from the reference to the crystal, and are measured from the mean of the Se atoms.", "The reference is the top of the path. Another route could be easier.", "The ideal field comes from the path's steepest slope of the energy against the polarisation, with the whole crystal turning over at once. Real crystals switch at far lower fields, by moving the walls between domains, if they don't break down first.", "The search went on to far references, which take a large shear, or a shift of over 1.2 Å for some atom or 0.56 Å as a root mean square.", "References were sought only in the crystal's primitive cell. An antipolar order that needs a larger cell wasn't tried, and could lie far lower, even below the crystal.", "The values leave out spin–orbit coupling.", "The remaining notes are on the crystal's structure and ground state.", "Without spin–orbit coupling, a narrow gap in r²SCAN+rVV10 of a compound of Sb, Te, Hg or Tl can be too wide as well as too narrow."], "values": {"spontaneous_polarisation_μC_per_cm2": null, "switching_barrier_upper_bound_meV_per_atom": 23.9, "polar_well_depth_upper_bound_meV_per_atom": 23.9, "ideal_switching_field_upper_bound_MV_per_cm": 3.3, "polarisation_by_this_route_μC_per_cm2": 64.7, "its_components_along_the_axes_μC_per_cm2": {"b": -64.7}, "quanta_between_branches_μC_per_cm2": {"b": 78.9}, "shifts_along_the_polarisation_Å": {"Te": 0.5, "Se": 0.0}, "reference_band_gap_eV": 0.37, "reference_energy_above_the_crystal_meV_per_atom": 23.9, "reference_structure": {"space_group": "C2/m", "cell": {"a": 7.946, "b": 3.948, "c": 5.36, "beta": 92.14}, "sites": [["Te", "2a", 0, 0, 0], ["Se", "4i", 0.39, 0, 0.3398]]}}, "structure": {"cell": {"a": 7.601, "b": 4.257, "c": 5.345, "beta": 91.11}, "sites": [["Te", "2a", 0, 0, 0], ["Se", "4c", 0.1157, 0.6172, 0.6599]], "relaxed_in": "r²SCAN+rVV10", "starting_structure": "a calculated one from the Alexandria database"}, "ground_state": {"method": "r²SCAN+rVV10", "program": "dft", "energy_above_hull_meV_per_atom": 0, "magnetic_order": "none"}, "notes_on_the_results": {"notes": ["The polarisation is given as this route's and not as the crystal's, since its atoms are all chalcogens, whose order alone may make it polar. The crystal's own distortion may give far less.", "The path has a gap at every point that was calculated.", "A far one, in space group I4/mmm, lies 421 meV per atom above the crystal. It gives no polarisation, since it has no gap, or one under 0.15 eV, in r²SCAN+rVV10 (whose gaps are usually too narrow).", "The remaining notes are on the crystal's structure and ground state.", "The crystal's relaxation began in space group P1 with 6 atoms in the primitive cell, and ended within 0.03 Å of the higher symmetry of space group C2."]}, "run_times": {"this_property": ["r²SCAN+rVV10 relaxation, 4 runs (3 atoms): from 10 s (120 k-points, 9 steps) to 19 s (480 k-points, 10 steps) on 4 vCPUs (AMD EPYC), summing to 57 s.", "r²SCAN+rVV10 relaxation, 2 runs (3 atoms, 6 steps): 12 s (480 k-points) and 20 s (3,087 k-points) on 16 vCPUs (AMD EPYC).", "r²SCAN+rVV10 single point with band energies, 4 runs (3 atoms, 288 k-points): from 5 s (bands at 26 k-points) to 13 s (bands at 397 k-points) on 4 vCPUs (AMD EPYC), summing to 32 s.", "r²SCAN+rVV10 single point with Berry-phase polarisation, 2 runs (3 atoms, 1,690 k-points): 27 to 37 s each on 4 vCPUs (AMD EPYC).", "r²SCAN+rVV10 single point with Berry-phase polarisation, 3 runs (3 atoms, 1,690 k-points): 12 to 14 s each on 16 vCPUs (AMD EPYC), summing to 39 s.", "Together these used 29 vCPU-minutes."]}}